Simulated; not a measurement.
{"material": "amorphous GeO₂ on monolayer MoSe₂", "family": "amorphous insulators on monolayer channels", "design": {"channel": "MoSe2", "host": "Ge", "guest": null, "share": 0.4, "nitrogen": 0}, "what": "one periodic stack of amorphous GeO₂ and monolayer MoSe₂, with two interfaces", "formula": "Mo12Ge45H8O94Se24", "method": "A stack is periodic, with one perfect trigonal prismatic sheet of 12 formula units between the two faces of a film of the insulator. The film was melted and quenched alone by the learned potential PET-MAD, with every mass set to 25 u, and four hydrogens on each face, which extra anions balance (two H₂O in an oxide). Restraints kept it within 21 Å, the anions apart, and each hydrogen on an anion near its face. That potential, with D3's dispersion, laid the sheet on the film and set the stack's height. Then r²SCAN+rVV10 relaxed its atoms for up to about eight steps at Γ, and r²SCAN at one other k-point lined up the sheet and the film's middle by the potentials at their atoms. The insulator's edges are medians over 6 cells of the glass alone, which PET-MAD quenched and r²SCAN relaxed. They are from PBE0 with 1/ε∞ of exact exchange, in one snapshot of PET-MAD's zero-point and 300 K vibrations. The sheet is cut from the 2H crystal, as r²SCAN+rVV10 relaxes that. Its edges are the free sheet's in HSE06, each moved as spin–orbit coupling moves r²SCAN's. The code is our DFT code, but for the crystal, the spin–orbit shifts and the glass's ε∞, which are VASP's.", "check_against_measurements": {"summary": "This method failed its check, against 20 barriers for holes by photoemission on MoS₂ and WS₂ of one or more layers. A change of insulator was 1.31 eV off (root mean square), where 0.5 was allowed and predicting no change gives 1.28. The values were 1.0 eV off, and the worst, one each of TiO₂ and ZnO, 2.5 eV. Three changes of channel on silica were 0.95 eV off, against 0.57. Six conduction edges by internal photoemission were from 0.4 eV too low to 1.4 eV too high. These figures are from before hydrogen was tethered to the anions in the melt. The channel's gap, which the barrier for electrons subtracts, is unchecked, as are the density, the permittivity and the bonds.", "properties": {}}, "caveats": ["The barriers rest on the dipoles of the film's faces, which the potential and the assumed amount of hydrogen set, and the standard errors leave that out. The potential feels no long-range field, and nothing keeps a film unpolarised. So a stack's barriers are for the film's middle, between faces whose own can differ by 2 eV. An insulator that is grown on a sheet may meet it quite differently, and its screening of the sheet's gap isn't included.", "A stack has a gap if r²SCAN gives it over 0.3 eV at its one k-point. The others are averaged in, and the mean is unsound if they are the majority.", "By our own rule, a cell is partly crystallised if its cations' strongest Bragg peak is over half a perfect crystal's. Glassy ones have 0.15 to 0.4 of it, and some lie between.", "The hybrid's gaps of these glasses can miss those of real films by about 2 eV either way. Silica's is 9.9 eV against a measured 8.9 (Afanas'ev and Stesmans, 2000).", "The quick quench leaves defects in some films, such as molecules of water, or silicon with under four anions."], "this_stack": {"electron_barrier_ev": 0.713, "hole_barrier_ev": 4.133, "r2scan_gap_at_one_k_point_ev": 1.187}, "mean_of_all_stacks": {"electron_barrier_ev": 0.182, "hole_barrier_ev": 4.664, "percent_with_a_gap": 81.25}, "partly_crystallised": false, "strongest_bragg_peak_of_the_cations": 0.181, "closest_pair_across_without_hydrogen": {"atoms": "Se–O", "angstrom": 2.95}, "hydrogens_on_no_anion": 0, "oxygens_with_two_or_more_hydrogens": 0, "quench_ps": 14.7, "structure_from_learned_potential": {"lattice_angstrom": [[11.46, 0.0, 0.0], [-5.73, 9.924, 0.0], [0.0, 0.0, 28.432]], "sites_fractional": [["Mo", 0.1982, 0.6756, 0.066], ["Se", 0.866, 0.3434, 0.008], ["Se", 0.8654, 0.3433, 0.1245], ["Mo", 0.3657, 0.0086, 0.0661], ["Se", 0.0319, 0.6762, 0.0079], ["Se", 0.0322, 0.6757, 0.1244], ["Mo", 0.2, 0.1758, 0.0662], ["Se", 0.8659, 0.8429, 0.0086], ["Se", 0.8659, 0.8417, 0.125], ["Mo", 0.3654, 0.5085, 0.0661], ["Se", 0.0323, 0.1756, 0.0085], ["Se", 0.0336, 0.1769, 0.1247], ["Mo", 0.5315, 0.842, 0.0664], ["Se", 0.1984, 0.5084, 0.0079], ["Se", 0.1989, 0.5099, 0.1241], ["Mo", 0.5335, 0.3425, 0.0653], ["Se", 0.1991, 0.0089, 0.0079], ["Se", 0.1998, 0.0092, 0.1245], ["Mo", 0.6991, 0.6757, 0.0665], ["Se", 0.3655, 0.3424, 0.0075], ["Se", 0.3685, 0.3424, 0.123], ["Mo", 0.8668, 0.0091, 0.0673], ["Se", 0.5323, 0.6756, 0.008], ["Se", 0.5311, 0.675, 0.1245], ["Mo", 0.699, 0.1773, 0.0661], ["Se", 0.3653, 0.8416, 0.008], ["Se", 0.3648, 0.8416, 0.1241], ["Mo", 0.8658, 0.5098, 0.0662], ["Se", 0.532, 0.175, 0.0074], ["Se", 0.5319, 0.176, 0.1242], ["Mo", 0.0326, 0.8423, 0.0664], ["Se", 0.7, 0.5107, 0.0076], ["Se", 0.6985, 0.5085, 0.1242], ["Mo", 0.0322, 0.343, 0.0665], ["Se", 0.7017, 0.0095, 0.0096], ["Se", 0.6982, 0.0108, 0.1241], ["O", 0.566, 0.5617, 0.6285], ["O", 0.1329, 0.7199, 0.878], ["O", 0.4774, 0.8936, 0.5492], ["O", 0.7678, 0.834, 0.3818], ["Ge", 0.1669, 0.052, 0.7044], ["Ge", 0.3233, 0.4202, 0.2616], ["Ge", 0.261, 0.0047, 0.4542], ["O", 0.1706, 0.0903, 0.4628], ["Ge", 0.8078, 0.1546, 0.801], ["O", 0.4079, 0.7644, 0.8572], ["O", 0.3753, 0.9284, 0.2306], ["Ge", 0.7864, 0.0939, 0.6066], ["Ge", 0.7447, 0.8454, 0.6543], ["O", 0.2283, 0.2726, 0.2945], ["O", 0.6647, 0.3541, 0.472], ["O", 0.8782, 0.312, 0.5095], ["Ge", 0.7119, 0.2787, 0.7204], ["O", 0.2283, 0.3396, 0.3934], ["O", 0.4375, 0.3057, 0.6054], ["Ge", 0.5694, 0.4823, 0.3104], ["O", 0.9685, 0.8627, 0.7923], ["Ge", 0.28, 0.853, 0.2807], ["O", 0.2227, 0.7397, 0.7801], ["O", 0.6878, 0.8472, 0.4762], ["O", 0.7436, 0.3988, 0.7647], ["O", 0.9863, 0.665, 0.5173], ["O", 0.9603, 0.718, 0.6145], ["Ge", 0.6313, 0.2266, 0.3135], ["O", 0.8384, 0.1318, 0.2564], ["O", 0.9135, 0.1104, 0.4619], ["Ge", 0.6294, 0.7778, 0.42], ["O", 0.0344, 0.0712, 0.7257], ["O", 0.4753, 0.5411, 0.863], ["O", 0.5994, 0.1903, 0.5489], ["O", 0.1534, 0.6893, 0.2661], ["O", 0.3754, 0.2668, 0.8871], ["O", 0.8053, 0.3082, 0.3211], ["O", 0.5649, 0.9981, 0.9189], ["O", 0.6558, 0.4444, 0.8755], ["Ge", 0.189, 0.5761, 0.7622], ["Ge", 0.6463, 0.7463, 0.7477], ["Ge", 0.9321, 0.9894, 0.7731], ["O", 0.9109, 0.6021, 0.8188], ["O", 0.7735, 0.1754, 0.7424], ["O", 0.7018, 0.8788, 0.2146], ["O", 0.9768, 0.7847, 0.3516], ["O", 0.3506, 0.6998, 0.6212], ["Ge", 0.1481, 0.7116, 0.4963], ["O", 0.2461, 0.5224, 0.8116], ["Ge", 0.1653, 0.5368, 0.4105], ["Ge", 0.8788, 0.6922, 0.7727], ["O", 0.2727, 0.4248, 0.6354], ["O", 0.5395, 0.8574, 0.4008], ["O", 0.1388, 0.3076, 0.5083], ["O", 0.3613, 0.8222, 0.3275], ["O", 0.4372, 0.3929, 0.7043], ["Ge", 0.4142, 0.6199, 0.8279], ["O", 0.8438, 0.4542, 0.5821], ["O", 0.8709, 0.9039, 0.2905], ["O", 0.4606, 0.3563, 0.4108], ["Ge", 0.4407, 0.2717, 0.7404], ["O", 0.5374, 0.2046, 0.7169], ["O", 0.7602, 0.9132, 0.7625], ["Ge", 0.7566, 0.0159, 0.4895], ["O", 0.6542, 0.0216, 0.8234], ["Ge", 0.3034, 0.1405, 0.6021], ["O", 0.2273, 0.9273, 0.3994], ["O", 0.2457, 0.3613, 0.2062], ["Ge", 0.5254, 0.924, 0.3481], ["O", 0.9846, 0.2121, 0.3418], ["O", 0.0993, 0.0639, 0.3626], ["O", 0.3963, 0.3246, 0.5053], ["Ge", 0.6157, 0.6441, 0.574], ["O", 0.6603, 0.0868, 0.4699], ["O", 0.2349, 0.8874, 0.4981], ["O", 0.5713, 0.335, 0.3243], ["O", 0.0365, 0.4046, 0.265], ["O", 0.4806, 0.3547, 0.7942], ["Ge", 0.2382, 0.5524, 0.6506], ["O", 0.1384, 0.6583, 0.4387], ["Ge", 0.9937, 0.2812, 0.4774], ["Ge", 0.5101, 0.0399, 0.5799], ["O", 0.1252, 0.5395, 0.3511], ["Ge", 0.4967, 0.3979, 0.853], ["O", 0.6276, 0.9098, 0.3058], ["Ge", 0.1446, 0.2277, 0.3488], ["O", 0.3608, 0.0252, 0.6024], ["O", 0.7269, 0.6039, 0.5457], ["Ge", 0.386, 0.7204, 0.5604], ["O", 0.2308, 0.6472, 0.5312], ["O", 0.5958, 0.1701, 0.2541], ["O", 0.3301, 0.5763, 0.4219], ["O", 0.5622, 0.6076, 0.4278], ["O", 0.7931, 0.3647, 0.6708], ["O", 0.2721, 0.5841, 0.7114], ["O", 0.7067, 0.6426, 0.7701], ["O", 0.4317, 0.1234, 0.4588], ["O", 0.5542, 0.0897, 0.3522], ["O", 0.3125, 0.5643, 0.2742], ["O", 0.9378, 0.1174, 0.8101], ["O", 0.1314, 0.8903, 0.6884], ["O", 0.4928, 0.4629, 0.2543], ["O", 0.0178, 0.4633, 0.7611], ["O", 0.2877, 0.122, 0.749], ["O", 0.2225, 0.1464, 0.6539], ["O", 0.601, 0.7582, 0.6904], ["O", 0.4543, 0.5106, 0.3411], ["Ge", 0.7031, 0.2391, 0.4985], ["O", 0.0737, 0.5221, 0.6434], ["Ge", 0.9203, 0.2665, 0.2977], ["O", 0.3766, 0.964, 0.846], ["O", 0.9184, 0.2596, 0.61], ["Ge", 0.4924, 0.2978, 0.4619], ["O", 0.6255, 0.0616, 0.625], ["Ge", 0.8779, 0.6135, 0.5648], ["Ge", 0.7643, 0.9586, 0.2691], ["Ge", 0.1614, 0.555, 0.2918], ["Ge", 0.4051, 0.4769, 0.4017], ["O", 0.8519, 0.3042, 0.8336], ["O", 0.2164, 0.9549, 0.3001], ["Ge", 0.4199, 0.4144, 0.644], ["Ge", 0.9714, 0.7596, 0.673], ["Ge", 0.9107, 0.4004, 0.626], ["Ge", 0.1317, 0.9346, 0.3532], ["Ge", 0.829, 0.7823, 0.3356], ["Ge", 0.2202, 0.213, 0.5071], ["O", 0.1878, 0.1154, 0.5585], ["O", 0.8524, 0.8077, 0.687], ["O", 0.7878, 0.0405, 0.55], ["Ge", 0.8865, 0.4439, 0.7979], ["O", 0.029, 0.3845, 0.4292], ["O", 0.4786, 0.6399, 0.5447], ["O", 0.9371, 0.6503, 0.7219], ["O", 0.7215, 0.8076, 0.5953], ["Ge", 0.2626, 0.7903, 0.8379], ["O", 0.4997, 0.7044, 0.7785], ["O", 0.8288, 0.0197, 0.6523], ["O", 0.7302, 0.6221, 0.3108], ["Ge", 0.5219, 0.9557, 0.8609], ["H", 0.4486, 0.0197, 0.2376], ["H", 0.6677, 0.1559, 0.2428], ["H", 0.6389, 0.7846, 0.22], ["H", 0.166, 0.2754, 0.2116], ["H", 0.6613, 0.0437, 0.9241], ["H", 0.3478, 0.1812, 0.872], ["H", 0.7267, 0.5202, 0.8587], ["H", 0.0469, 0.6811, 0.8609]]}, "structure_after_r2scan": {"lattice_angstrom": [[11.46, 0.0, 0.0], [-5.73, 9.924, 0.0], [0.0, 0.0, 28.432]], "sites_fractional": [["Mo", 0.208, 0.709, 0.0607], ["Se", 0.8764, 0.3775, 0.0015], ["Se", 0.8757, 0.3771, 0.1185], ["Mo", 0.3758, 0.0432, 0.0603], ["Se", 0.043, 0.7104, 0.0018], ["Se", 0.0418, 0.7102, 0.1189], ["Mo", 0.2104, 0.2108, 0.0599], ["Se", 0.8767, 0.877, 0.0015], ["Se", 0.8756, 0.8767, 0.1186], ["Mo", 0.3758, 0.5428, 0.0598], ["Se", 0.0435, 0.2105, 0.0016], ["Se", 0.0426, 0.2093, 0.1183], ["Mo", 0.5414, 0.876, 0.0602], ["Se", 0.2086, 0.5432, 0.0017], ["Se", 0.2093, 0.5427, 0.1187], ["Mo", 0.5433, 0.3773, 0.0593], ["Se", 0.2099, 0.0435, 0.0017], ["Se", 0.2095, 0.0441, 0.1187], ["Mo", 0.7095, 0.7107, 0.0597], ["Se", 0.3764, 0.3774, 0.0011], ["Se", 0.3783, 0.3771, 0.1179], ["Mo", 0.8767, 0.0433, 0.06], ["Se", 0.542, 0.7102, 0.0013], ["Se", 0.5419, 0.7089, 0.1182], ["Mo", 0.7091, 0.2114, 0.0599], ["Se", 0.3726, 0.8741, 0.0026], ["Se", 0.3756, 0.8764, 0.119], ["Mo", 0.8762, 0.5439, 0.06], ["Se", 0.5418, 0.2098, 0.0015], ["Se", 0.5427, 0.2111, 0.1185], ["Mo", 0.0427, 0.877, 0.0601], ["Se", 0.7103, 0.5444, 0.0011], ["Se", 0.709, 0.5437, 0.1182], ["Mo", 0.0423, 0.3764, 0.0601], ["Se", 0.7097, 0.0437, 0.0025], ["Se", 0.7093, 0.0445, 0.1182], ["O", 0.5708, 0.5517, 0.6298], ["O", 0.1782, 0.7899, 0.8652], ["O", 0.4749, 0.8792, 0.5499], ["O", 0.7576, 0.8159, 0.38], ["Ge", 0.1756, 0.046, 0.7058], ["Ge", 0.3059, 0.4086, 0.2608], ["Ge", 0.2348, 0.9822, 0.4576], ["O", 0.148, 0.071, 0.4677], ["Ge", 0.8289, 0.1524, 0.8119], ["O", 0.4252, 0.7725, 0.8551], ["O", 0.3725, 0.9012, 0.2363], ["Ge", 0.7868, 0.0844, 0.6046], ["Ge", 0.7537, 0.8418, 0.6544], ["O", 0.2107, 0.2632, 0.2949], ["O", 0.6434, 0.3316, 0.4713], ["O", 0.859, 0.2954, 0.5118], ["Ge", 0.717, 0.2625, 0.7297], ["O", 0.2138, 0.3391, 0.3929], ["O", 0.4456, 0.2937, 0.6055], ["Ge", 0.5544, 0.4673, 0.3099], ["O", 0.9828, 0.8586, 0.7896], ["Ge", 0.2712, 0.839, 0.2858], ["O", 0.244, 0.7348, 0.7709], ["O", 0.6869, 0.832, 0.4754], ["O", 0.7566, 0.3932, 0.7702], ["O", 0.9784, 0.615, 0.5218], ["O", 0.9745, 0.7193, 0.6135], ["Ge", 0.6164, 0.213, 0.3153], ["O", 0.8211, 0.1221, 0.2595], ["O", 0.9022, 0.1009, 0.4613], ["Ge", 0.6228, 0.7602, 0.4195], ["O", 0.0419, 0.0661, 0.7249], ["O", 0.4894, 0.5447, 0.8647], ["O", 0.5852, 0.1744, 0.549], ["O", 0.1386, 0.6775, 0.2723], ["O", 0.3989, 0.2726, 0.89], ["O", 0.7909, 0.2996, 0.3227], ["O", 0.5278, 0.0181, 0.9154], ["O", 0.6788, 0.457, 0.8689], ["Ge", 0.201, 0.5643, 0.7617], ["Ge", 0.6583, 0.7412, 0.7488], ["Ge", 0.9428, 0.9849, 0.7732], ["O", 0.9409, 0.6084, 0.8174], ["O", 0.7467, 0.1442, 0.759], ["O", 0.6667, 0.8779, 0.2136], ["O", 0.9657, 0.7787, 0.3451], ["O", 0.3546, 0.6847, 0.6223], ["Ge", 0.143, 0.6911, 0.4984], ["O", 0.2587, 0.524, 0.8139], ["Ge", 0.1604, 0.5202, 0.4127], ["Ge", 0.8916, 0.6858, 0.7725], ["O", 0.278, 0.4088, 0.6326], ["O", 0.5356, 0.8455, 0.4038], ["O", 0.1194, 0.2875, 0.5141], ["O", 0.3459, 0.8069, 0.3347], ["O", 0.4429, 0.386, 0.7048], ["Ge", 0.4274, 0.6233, 0.8297], ["O", 0.8254, 0.4445, 0.5999], ["O", 0.8471, 0.8881, 0.2861], ["O", 0.4337, 0.3316, 0.4126], ["Ge", 0.447, 0.2677, 0.7421], ["O", 0.5483, 0.2067, 0.7185], ["O", 0.7696, 0.9068, 0.7661], ["Ge", 0.7461, 0.9991, 0.4883], ["O", 0.7106, 0.0188, 0.8477], ["Ge", 0.3073, 0.1301, 0.6028], ["O", 0.1946, 0.9031, 0.4034], ["O", 0.2319, 0.3652, 0.2047], ["Ge", 0.5135, 0.9101, 0.3515], ["O", 0.968, 0.1992, 0.3448], ["O", 0.0953, 0.0604, 0.365], ["O", 0.3799, 0.3076, 0.5075], ["Ge", 0.6205, 0.6337, 0.5754], ["O", 0.6446, 0.0666, 0.4708], ["O", 0.2064, 0.8647, 0.5023], ["O", 0.5534, 0.3194, 0.326], ["O", 0.0253, 0.3919, 0.2676], ["O", 0.4819, 0.3523, 0.7953], ["Ge", 0.2428, 0.534, 0.6503], ["O", 0.1408, 0.6485, 0.4403], ["Ge", 0.9796, 0.2678, 0.4811], ["Ge", 0.5069, 0.025, 0.5807], ["O", 0.1087, 0.5169, 0.3546], ["Ge", 0.5116, 0.402, 0.8535], ["O", 0.6084, 0.8902, 0.308], ["Ge", 0.1309, 0.2207, 0.3496], ["O", 0.3581, 0.0096, 0.6041], ["O", 0.7328, 0.5925, 0.5483], ["Ge", 0.3885, 0.7063, 0.5612], ["O", 0.2338, 0.6331, 0.5324], ["O", 0.5776, 0.1538, 0.2565], ["O", 0.3262, 0.5657, 0.4256], ["O", 0.5555, 0.5903, 0.4294], ["O", 0.8215, 0.3216, 0.6824], ["O", 0.2754, 0.5519, 0.7112], ["O", 0.7194, 0.6369, 0.7699], ["O", 0.4063, 0.0999, 0.4623], ["O", 0.5451, 0.0771, 0.355], ["O", 0.3007, 0.5536, 0.2786], ["O", 0.9625, 0.1189, 0.8099], ["O", 0.1402, 0.885, 0.689], ["O", 0.4725, 0.4429, 0.255], ["O", 0.0287, 0.4548, 0.7631], ["O", 0.295, 0.1159, 0.7508], ["O", 0.2367, 0.144, 0.6562], ["O", 0.6134, 0.7563, 0.6916], ["O", 0.449, 0.5033, 0.3432], ["Ge", 0.686, 0.2202, 0.4979], ["O", 0.0801, 0.5088, 0.6428], ["Ge", 0.9053, 0.2552, 0.3004], ["O", 0.4338, 0.9811, 0.8227], ["O", 0.9182, 0.251, 0.6041], ["Ge", 0.4705, 0.2755, 0.463], ["O", 0.6266, 0.0507, 0.6244], ["Ge", 0.8785, 0.5958, 0.5697], ["Ge", 0.7398, 0.9464, 0.2682], ["Ge", 0.1487, 0.5419, 0.2954], ["Ge", 0.3959, 0.4647, 0.4027], ["O", 0.8774, 0.3095, 0.8397], ["O", 0.2191, 0.9518, 0.3039], ["Ge", 0.4258, 0.4012, 0.6441], ["Ge", 0.9807, 0.7552, 0.6726], ["Ge", 0.914, 0.3834, 0.6311], ["Ge", 0.1191, 0.9265, 0.3536], ["Ge", 0.8131, 0.768, 0.3308], ["Ge", 0.2042, 0.1964, 0.511], ["O", 0.1823, 0.103, 0.563], ["O", 0.8634, 0.8056, 0.6863], ["O", 0.7801, 0.0226, 0.5489], ["Ge", 0.9035, 0.4433, 0.8019], ["O", 0.0195, 0.3782, 0.4355], ["O", 0.4837, 0.6287, 0.5457], ["O", 0.9432, 0.6414, 0.72], ["O", 0.7257, 0.7977, 0.5959], ["Ge", 0.2989, 0.8141, 0.8245], ["O", 0.5086, 0.6951, 0.778], ["O", 0.8348, 0.0159, 0.6509], ["O", 0.7175, 0.6046, 0.3084], ["Ge", 0.5456, 0.9642, 0.8612], ["H", 0.4402, 0.9968, 0.2405], ["H", 0.6559, 0.1563, 0.2424], ["H", 0.57, 0.8249, 0.2174], ["H", 0.1404, 0.3476, 0.2082], ["H", 0.6031, 0.0372, 0.9365], ["H", 0.3351, 0.1944, 0.8724], ["H", 0.6967, 0.501, 0.8993], ["H", 0.0875, 0.7294, 0.8532]]}, "definitions": "The barrier for holes is the channel's valence edge less the insulator's, and that for electrons is the insulator's conduction edge less the channel's. By our own rule, the glass's valence edge passes over one filled level for every 20 anions, which in oxides usually puts it 0.2 to 0.7 eV under the highest, and with nitrogen can put it further. Its conduction edge passes over up to as many empty levels that are spread over fewer than ten atoms.", "run_times": ["r²SCAN and HSE06 on the channel in our DFT code, 2 runs (3 to 12 atoms): 10 to 58 s each on 16 vCPUs (AMD EPYC).", "melt, quench and vibrations of the glass with PET-MAD, 6 runs (114 atoms): 2,234 to 2,953 s each on 4 vCPUs (AMD EPYC).", "r²SCAN relaxation of the glass in our DFT code, 6 runs (114 atoms): 148 to 634 s each on 16 vCPUs (AMD EPYC, Intel Xeon).", "levels of the glass in our DFT code, once with HSE06 and twice with dielectric-dependent PBE0, 6 runs (114 atoms): 408 to 4,064 s each on 16 vCPUs (AMD EPYC, Intel Xeon).", "melt and quench of the film with PET-MAD, 16 runs (147 atoms): 1,257 to 2,269 s each on 4 vCPUs (AMD EPYC, Intel Xeon).", "relaxation of the sheet on the film with PET-MAD and D3, 16 runs (183 atoms): 307 to 753 s each on 4 vCPUs (AMD EPYC, Intel Xeon).", "r²SCAN+rVV10 relaxation of the stack in our DFT code, 16 runs (183 atoms): 97 to 170 s each on 16 vCPUs (AMD EPYC)."]}